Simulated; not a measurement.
{"formula": "LaIr2Zn2", "space_group": "P4/mmm", "property": "vacancy", "of": {"defect": "La vacancy", "charge": 0}, "method": {"name": "r²SCAN supercell, relaxed in a fixed cell", "program": "dft", "known_error": "In 25 pure metals the vacancy's energy was 0.3 eV from the measured one on average and up to 1.1 eV off; no alloy or metallic compound was checked, and of magnetic compounds only two oxides, whose O vacancies were 0.3 and 0.9 eV too high."}, "notes": ["It is in a supercell of 50 atoms that repeats every 10.8 Å.", "In the compound the chemical potential of La is at most its element's, and wherever it is lower, the vacancy costs less by as much.", "The values leave out spin–orbit coupling."], "caution": "Some of these results are doubtful; see the notes after them.", "values": {"formation_energy_with_its_atom_put_in_its_element_eV": 5.29, "the_same_with_no_atom_moved_eV": 5.47, "element_as": "double hcp La (space group P6_3/mmc)", "change_of_net_moment_muB": 0.0}, "structure": {"cell": {"a": 4.098, "c": 5.63}, "sites": [["La", "1a", 0, 0, 0], ["Ir", "2h", 0.5, 0.5, 0.2246], ["Zn", "2e", 0, 0.5, 0.5]], "relaxed_in": "r²SCAN", "starting_structure": "a calculated one from the Alexandria database"}, "ground_state": {"method": "r²SCAN", "program": "dft", "energy_above_hull_meV_per_atom": 40, "magnetic_order": "none"}, "notes_on_the_results": {"notes": ["The energy with no atom moved is rough, since it adds the gain by relaxing as found on the relaxation's coarser k-points.", "Relaxing moves the nearest atoms: 8 Ir by 0.03 Å outwards; 8 Zn by 0.09 Å inwards.", "The final run's finer k-points lowered the vacancy's energy by 0.09 eV, which is included. A learned potential (PET-OMat) gave DFT its first guess, and found no other low minimum by pushing the atoms around this vacancy."]}, "run_times": {"this_property": ["The learned potential PET-OMat, relaxations of a supercell with a vacancy (49 atoms, 1 defect position): 29 s on 16 vCPUs (AMD EPYC).", "r²SCAN relaxation in a fixed cell, 2 runs (3×3×3 k-mesh, 4 steps): 18 s (50 atoms) and 20 s (49 atoms) on 16 vCPUs (AMD EPYC).", "r²SCAN single point, 4 runs (49 atoms): from 16 s (3×3×3 k-mesh) to 57 s (192 k-points) on 16 vCPUs (AMD EPYC), summing to 2.3 min.", "r²SCAN single point, 2 runs (5 atoms): 5 s (270 k-points) and 15 s (1,920 k-points) on 4 vCPUs (AMD EPYC).", "Together these used 57 vCPU-minutes.", "Its runs, timed or not, include those on the perfect crystal, but not any shared ones behind its element's energy."]}}